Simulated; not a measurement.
{"formula": "Hf2ZrRh", "space_group": "P4/mmm", "property": "orbital make-up of the electronic states", "method": {"name": "r²SCAN, with Löwdin's projections of the states", "program": "our DFT code", "known_error": "In our tests on 61 crystals, our DFT code and VASP agreed within 0.05 eV on a centre and 1 point on a share nine times in ten, but another choice of orbitals often changes a share by 10 to 60% of itself, and typically moves a centre by 0.1 eV, or by 0.3 for an early metal's d and 0.7 for a metal's p."}, "notes": ["Our DFT code projects the states on free atoms' orbitals, made orthogonal by Löwdin's method, and our own script averages over energy, so counts and shares are approximate.", "A shell's centre is the mean energy of the middle 80% of its filled states, over all its element's atoms, and its marks are the means around their 10% and 90% points. Its count includes its share of the bonds, so a formally empty shell has one too.", "Energies are from the Fermi level, and states are counted down to −12 eV, or −17 for Hf 5d and Zr 4d. A shell may have gaps between its marks, so its centre is a mean and needn't be a level. Weight in a distant band can pull a mark far out, and the centre too.", "Densities of states are of both spins, and are converged to about 5%, except beside narrow peaks and in dips. Those at the Fermi level are averaged over about 0.1 eV, so beside a steep edge they take in its tail.", "The rest of the states lies in shells that aren't named, such as most elements' outer s, or in no orbital, as between the atoms. Most metals' empty p shells aren't projected on, so their neighbours' counts and shares take in part of that weight.", "These states are calculated without spin–orbit coupling, which would split Hf 5d."], "structure": {"cell": {"a": 3.28, "c": 7.35}, "sites": [["Hf", "2g", 0, 0, 0.2827], ["Zr", "1c", 0.5, 0.5, 0], ["Rh", "1d", 0.5, 0.5, 0.5]], "relaxed_in": "r²SCAN", "starting_structure": "a calculated one from the Alexandria database"}, "values": {"filled_shells": {"Hf 5d": {"electrons_per_atom": 2.9, "centre_eV": -2.07, "lower_mark_eV": -4.2, "upper_mark_eV": -0.3}, "Zr 4d": {"electrons_per_atom": 3.2, "centre_eV": -1.28, "lower_mark_eV": -3.1, "upper_mark_eV": -0.3}, "Rh 4d": {"electrons_per_atom": 8.3, "centre_eV": -3.19, "lower_mark_eV": -4.4, "upper_mark_eV": -1.4}}, "states_at_the_fermi_level_per_eV_per_atom": 0.86, "mean_states_per_eV_per_atom_in_ranges_from_the_fermi_level": {"−1.5 to 0 eV": 1.03, "−0.3 to 0 eV": 1.03, "0 to 0.3 eV": 0.79, "0 to 1.5 eV": 0.86}, "shares_at_the_fermi_level_percent": {"Hf 5d": 50, "Zr 4d": 19, "Rh 4d": 17, "the rest": 14}, "states_at_the_fermi_level_per_eV_per_atom_of_its_element": {"Hf 5d": 0.87, "Zr 4d": 0.64, "Rh 4d": 0.58}}, "ground_state": {"method": "r²SCAN", "program": "our DFT code", "energy_above_hull_meV_per_atom": 30, "magnetic_order": "none"}, "notes_on_the_results": {"notes": ["Within 1.5 eV of the Fermi level the density of states, per eV and atom and averaged over about 0.1 eV, is highest (1.74) at the upper end of that range. Within 1.5 eV of the Fermi level it is lowest (0.67) at +0.95 eV."]}, "run_times": {"this_property": ["Our DFT code, r²SCAN single point with density of states (4 atoms, 605 k-points, 3,600-point k-mesh for the density of states): 29 s on 4 vCPUs (AMD EPYC)."]}}